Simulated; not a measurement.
{"step": "Br2* → 2 Br*", "face": "tetragonal MoSi₂(112)", "about": "Part of a network of reactions for the thermal atomic layer deposition of MoSi2 on itself. The slab was cut from the crystal at rev-vdW-DF2's lattice (a = 3.215, c = 7.867 Å), and is 8.3 Å thick, with its lowest 57% of atoms held and Si outermost. In rev-vdW-DF2 it had the lowest surface energy of 19 endings of 9 low-index faces that aren't polar, each in its smallest cell, at chemical potentials midway between those of the film's equilibria with its two neighbouring solids. In rev-vdW-DF2's tests of this slab with Cl, CO and an adatom, a finer k-mesh than the energies' moved an energy of adsorption by up to 0.02 eV (1.8%), a wider cell (where the site was the same) by 0.03 eV (2.3%), and more held layers by 0.09 eV (7.4%), where the percentages are of those energies' mean size. Its outer atoms shift off their symmetric places, in patterns that lie within 0.02 eV a cell of one another. The film is taken to be this form of the crystal, though it may grow in another, or be amorphous.", "method": "Plane-wave PAW DFT in our DFT code. rev-vdW-DF2 made the structures and vibrations, from starts that learned potentials proposed, and r²SCAN+rVV10, optB88-vdW and RPBE are single points on those structures. optB88-vdW is close kin to rev-vdW-DF2, so their agreement shows little, and RPBE has no dispersion, so it binds large fragments too weakly. A star marks what is adsorbed. Each fragment is alone in its cell on a clean face, where a film that grows is crowded and rough. Energies are electronic, with no zero-point energy unless they say so. The slab is Mo24Si60, with its lowest 48 atoms held, in a cell of 1.24 nm² by 25 Å, with a dipole correction. Its k-mesh is 2×2 shifted for structures and 3×3 for energies, which are extrapolated from a Gaussian smearing of 0.2 eV. Each energy had a search for lower electronic states. rev-vdW-DF2's also tested for a magnet, and the other methods have spin only where it found one. Wavenumbers are with the slab held still, so by the reduced mass the stretch of a bond to one of its atoms is too low, by up to about half where that atom is much the lighter. Reactants and products are each at their lowest found, and apart, from runs that aren't among those timed here. Free molecules and solids were relaxed in rev-vdW-DF2 too, in cells and meshes of their own, and each method has one cutoff for them and the slab. Atoms count as bonded within 1.22 times the sum of their covalent radii plus 0.1 Å, and hollows of different stacking aren't told apart.", "search": "The learned potential PET-MAD began 18 scans and 40 guesses with the bonds half made, and refined the lowest, which it also tried at 24 other places. Another learned potential climbed from 32 copies of the lowest tops. DFT tried 2 of the lowest paths, and a lower one may exist. Moves between sites and conformers are taken to be faster than the step. One calculator jumped between all these structures, which is the likely cause of any warning on its trajectory's energy.", "known_errors": ["Against 15 barriers of small molecules on Ru, Rh, Ir and NiAl, derived from measurements (three are those of functionals that match molecular beams, one of them RPBE), the mean absolute error was 0.41 eV (46% of the mean size) in rev-vdW-DF2, 0.50 (55%) in r²SCAN+rVV10, 0.35 (39%) in optB88-vdW and 0.16 (18%) in RPBE. On average rev-vdW-DF2 put the 7 from the gas 0.56 eV (77%) too low, the 5 splittings on the surface 0.29 eV (31%) too low and the 3 recombinations 0.28 eV (22%) too high. In rev-vdW-DF2, 29 differences between them of over 0.2 eV (0.87 on average) were 58% off, and 86% had the right sign. So rev-vdW-DF2 missed our pass mark (0.2 eV and 25%, with differences under 50% off and 85% right in sign). RPBE met it. Trends between faces are barely tested. No measured case had a halogen, a precursor or a large ligand, or was on Mo or a silicide.", "A random 162 steps were searched again on PET-MAD alone, about three times as hard and from another seed. In rev-vdW-DF2 its top was over 0.1 eV lower (about 14% of a typical barrier) in 24, and that much higher in 11. Only 10 of the lower ones were converged saddles that lead to the products, and those were at most 0.5 eV lower.", "As a test of the program alone, VASP made r²SCAN+rVV10 single points on the same structures for 1099 steps of smaller fragments without spin. Its barriers differed from our DFT code's by a mean 0.004 eV (0.6% of their mean size), and by at most 0.03."], "outcome": "On the lowest proposed path DFT couldn't converge this step's saddle, so the barrier is only an estimate, which may be too high or too low. The top is no stationary point: DFT relaxed it with its reacting coordinates held where PET-MAD's path was highest, and with springs on any other bond within the adsorbate that was about to part. ", "reaction_energy_eV": {"rev-vdW-DF2": -2.58, "r²SCAN+rVV10": -2.83, "optB88-vdW": -2.59, "RPBE": -2.55, "range": "0.28 eV, 11% of their mean size (0.25 eV without RPBE)", "signs": "agree"}, "in_rev-vdW-DF2": {"apart": {"Br2*": "Br to 1 Si", "Br*": "Br to 1 Si"}, "at_the_top": {"bonds_to_the_slab_Å": {"Br2–Si(s)": [2.32]}, "own_bonds_Å": {"Br1–Br2": 2.75}, "bader_charge_e": -0.74, "bader_charges_e": {"Br1": -0.37, "Br2": -0.37}, "work_function_eV": {"clean": 4.58, "with_it": 5.97}, "largest_move_of_a_slab_atom_Å": 0.18, "wavenumbers_cm-1": "11 13 48 67 118 170", "structure_Å": "Br1 0.00 0.00 4.44; Br2 1.02 -0.04 1.88; Si(s) 0.57 -1.25 -0.05"}}, "notes": ["No barrier was sought between the gas and its adsorbed state."], "run_times": ["a search for a fragment's poses with the learned potential PET-MAD (86 atoms): 236 s on 16 vCPUs (AMD EPYC).", "a search for a step's saddles with the learned potential PET-MAD (86 atoms): 1,928 s on 16 vCPUs (AMD EPYC).", "rev-vdW-DF2 search for a saddle and its ends in our DFT code, with the learned potential PET-MAD choosing the steps, 2 runs (86 atoms): 498 to 3,098 s each on 16 vCPUs (AMD EPYC).", "rev-vdW-DF2 relaxation of a slab in our DFT code (84 atoms): 23 s on 16 vCPUs (AMD EPYC).", "rev-vdW-DF2 single point on a slab in our DFT code, with a search for lower electronic states, 3 runs (84 to 86 atoms): 16 to 271 s each on 16 vCPUs (AMD EPYC).", "r²SCAN+rVV10 single point on a slab in our DFT code, with a search for lower electronic states, 2 runs (84 to 86 atoms): 92 to 97 s each on 16 vCPUs (AMD EPYC).", "optB88-vdW single point on a slab in our DFT code, with a search for lower electronic states, 2 runs (84 to 86 atoms): 29 to 64 s each on 16 vCPUs (AMD EPYC).", "RPBE single point on a slab in our DFT code, with a search for lower electronic states, 2 runs (84 to 86 atoms): 34 to 41 s each on 16 vCPUs (AMD EPYC).", "searches for saddles and their ends with a learned potential, and not DFT (86 atoms): 26 s on one shared H100.", "rev-vdW-DF2 force constants of an adsorbate by finite differences in our DFT code (86 atoms): 176 s on 16 vCPUs (AMD EPYC)."]}